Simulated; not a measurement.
{"formula": "La2Cr2C3", "space_group": "C2/m", "property": "magnetic moments under pressure", "method": {"name": "r²SCAN, from cells of slightly less and more volume with the shape and atoms relaxed, at 0 K", "program": "dft", "known_error": "In our tests of r²SCAN on three strongly magnetic metals, the net moment's fall with pressure was within 12% of the measured one in two of them, but three times too small in YFe₂, and in 29 crystals whose d ln m/d ln V was 1 or more, another meta-GGA found no magnetic order in half, and typically differed by a factor of two in the rest."}, "notes": ["The remaining notes are on the crystal's structure and ground state.", "r²SCAN puts the magnetic metals Cr, Fe and Co too low in energy beside many of their compounds, so one that has been made can seem unstable, most of all where that element is among its competing phases."], "caution": "The crystal's structure or ground state is in some doubt; see the notes after the results.", "structure": {"cell": {"a": 10.369, "b": 3.603, "c": 5.89, "beta": 104.44}, "sites": [["La", "4i", 0.4026, 0, 0.677], ["Cr", "4i", 0.1603, 0, 0.9059], ["C", "2a", 0, 0, 0], ["C", "4i", 0.3036, 0, 0.197]], "relaxed_in": "r²SCAN", "starting_structure": "a guess, made by putting other elements into another crystal's structure, and relaxing or resizing it with learned potentials"}, "values": {"log_moment_slope_with_log_volume": 4.84, "hydrostatic_bulk_modulus_GPa": 122}, "ground_state": {"method": "r²SCAN", "program": "dft", "energy_above_hull_meV_per_atom": 20, "magnetic_order": "antiferromagnetic"}, "notes_on_the_results": {"notes": ["With 2% less and more volume (steps of 0.02 in ln V), and the shape and atoms relaxed, in the same magnetic order, the pressure changes by +2.56 and −2.31 GPa, which is a bulk modulus of 122 GPa. Each 1% of volume changes a by 0.30%, b by 0.41% and c by 0.32%, and the angles too.", "The integral of the spin density's size, which is 0.32 μB per atom, changes by −10.02% when squeezed and by +9.33% when stretched, so d ln m/d ln V is 4.84.", "The remaining notes are on the crystal's structure and ground state.", "DFT often gives a metal weak moments that the real one lacks, so this one's may not be real."]}, "run_times": {"this_property": ["r²SCAN relaxation in a fixed cell, 7 runs (14 atoms, 450 k-points, spin-polarised): from 36 s (2 steps) to 84 s (5 steps) on 16 vCPUs (AMD EPYC), summing to 6.7 min."]}}